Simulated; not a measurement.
{"formula": "Zr2Ni2InBi", "space_group": "I-42d", "property": "lattice thermal conductivity", "of": {"temperature_K": 600}, "method": {"name": "the phonons' Boltzmann equation with three-phonon, four-phonon and isotope scattering, and wave-like tunnelling between branches, on forces from r²SCAN", "program": "The DFT code, phono3py 4.13 and FourPhonon 1.3, with our own scripts for the force constants", "known_error": "In our test of r²SCAN near 300 K on 44 crystals that are bonded in three dimensions, it lay typically 13% above single crystals' measured values and 50% above polycrystals', and one in ten was off by a factor of 2."}, "notes": ["The crystal is taken as perfectly ordered, and any mixing of its elements on one kind of site, as in a solid solution, would usually lower the conductivity, and greatly if their masses differ widely.", "The conductivity is a mean over directions, for the perfect lattice as it is at 0 K, whether or not that survives to this temperature.", "The force constants were fitted to the forces in 118 randomly displaced supercells, with Born charges found by perturbation theory with r²SCAN.", "The strongest bonds set the cubic forces' share, which says little of a loosely held atom.", "The carriers' medians are weighted by the heat that each mode carries, and that of the free path needn't be the product of the other two. These medians follow whichever modes still carry the heat, so more scattering can raise them.", "Branches are counted from the lowest at each wavevector.", "The phonons' mesh has 810 wavevectors, and a listed mode's share of the heat is that of all its equivalent wavevectors together. The modes nearest Γ also stand for the longer waves that the mesh misses, so their shares, and those of the lowest frequencies, depend on the mesh.", "Tunnelling between branches is in the conductivity, and is left out of the shares of the heat and of the medians.", "Wavevectors q are in the reciprocal axes of the conventional cell.", "The vibrations are calculated without spin–orbit coupling, which can shift them with such heavy atoms.", "The remaining notes are on the crystal's structure and ground state.", "Without spin–orbit coupling, the gap in r²SCAN of a compound of Pb, Bi or Po can be far wider than the real one, as it is in PbTe and Bi₂Te₃."], "structure": {"cell": {"a": 6.171, "c": 12.371}, "sites": [["Zr", "8c", 0, 0, 0.2443], ["Ni", "8d", 0.2502, 0.25, 0.125], ["In", "4a", 0, 0, 0], ["Bi", "4b", 0, 0, 0.5]], "relaxed_in": "r²SCAN", "starting_structure": "a calculated one from the Open Quantum Materials Database"}, "values": {"conductivity_W_per_m_K": 4.9, "conductivity_by_axis_W_per_m_K": {"a": 5.2, "b": 5.2, "c": 4.2}, "isotopically_pure_conductivity_W_per_m_K": 4.9, "conductivity_in_100_nm_grains_W_per_m_K": 3.5, "conductivity_by_axis_within_one_100_nm_grain_W_per_m_K": {"a": 3.8, "b": 3.8, "c": 2.9}, "frequency_below_which_heat_is_carried_in_100_nm_grains_cm-1": {"50%": 69, "90%": 157}, "percent_of_heat_by_the_lowest_three_branches_in_100_nm_grains": 66, "lattice_thermal_diffusivity_mm2_per_s": 2.3, "isochoric_heat_capacity_MJ_per_m3_K": 2.08, "heat_carriers": {"median_free_path_nm": 29, "median_speed_km_per_s": 2.6, "median_lifetime_ps": 11, "percent_of_heat_capacity_that_carries_half_the_heat": 1.4}, "frequency_below_which_heat_is_carried_cm-1": {"50%": 63, "90%": 131}, "percent_of_heat_by_frequency_cm-1": {"0 to 20": 5, "20 to 40": 21, "40 to 60": 20, "60 to 80": 26, "80 to 100": 10, "100 to 120": 6, "120 to 140": 2, "140 to 160": 3, "160 to 180": 4, "over 180": 2}, "percent_of_heat_by_branch": {"1": 24, "2": 24, "3": 27, "4": 2, "5": 2, "6": 2, "7 to 36": 19}, "modes_that_carry_the_most_heat": [{"branch": 3, "at": "q = (1/9, 0, 1/5)", "equivalent_wavevectors": 8, "frequency_cm-1": 39, "speed_km_per_s": 4.7, "lifetime_ps": 29, "percent_of_heat": 3.8}, {"branch": 3, "at": "q = (1/9, 1/9, 1/5)", "equivalent_wavevectors": 8, "frequency_cm-1": 48, "speed_km_per_s": 4.5, "lifetime_ps": 26, "percent_of_heat": 2.8}, {"branch": 3, "at": "q = (1/9, 0, 0)", "equivalent_wavevectors": 4, "frequency_cm-1": 31, "speed_km_per_s": 5.1, "lifetime_ps": 28, "percent_of_heat": 2.6}, {"branch": 3, "at": "q = (2/9, 1/9, 1/5)", "equivalent_wavevectors": 16, "frequency_cm-1": 69, "speed_km_per_s": 4.3, "lifetime_ps": 15, "percent_of_heat": 2.5}, {"branch": 3, "at": "q = (1/9, 1/9, 0)", "equivalent_wavevectors": 4, "frequency_cm-1": 41, "speed_km_per_s": 4.7, "lifetime_ps": 29, "percent_of_heat": 1.9}, {"branch": 1, "at": "q = (1/9, 0, 0)", "equivalent_wavevectors": 4, "frequency_cm-1": 16, "speed_km_per_s": 2.6, "lifetime_ps": 69, "percent_of_heat": 1.7}, {"branch": 2, "at": "q = (1/9, 0, 0)", "equivalent_wavevectors": 4, "frequency_cm-1": 16, "speed_km_per_s": 2.6, "lifetime_ps": 65, "percent_of_heat": 1.6}, {"branch": 1, "at": "q = (1/9, 0, 1/5)", "equivalent_wavevectors": 8, "frequency_cm-1": 21, "speed_km_per_s": 2.6, "lifetime_ps": 40, "percent_of_heat": 1.6}], "heat_capacity_weighted_anharmonic_linewidth_percent_of_frequency": 1.4, "cubic_forces_at_classical_thermal_displacements_percent_of_harmonic": 18, "four_phonon_percent_of_heat_carrying_phonons_scattering": 6, "tunnelling_percent_of_conductivity": 5}, "ground_state": {"method": "r²SCAN", "program": "dft", "energy_above_hull_meV_per_atom": 0, "magnetic_order": "none"}, "notes_on_the_results": {"notes": ["The conductivity would be 7% higher without four-phonon scattering, and unchanged in the relaxation-time approximation.", "Our own correction for the longest sound waves, which phono3py's mesh samples poorly, gives 9% of the conductivity.", "The grains' walls are taken to scatter every phonon. The conductivity in grains includes 0.27 W/(m K) of tunnelling, which was calculated again with the walls' scattering added to the modes' widths. The values by axis within one grain include tunnelling.", "Tunnelling isn't calculated again for the mean values without four-phonon scattering and with one isotope of each element, but is held at 0.27 W/(m K).", "By the fitted force constants, the lowest optical mode at Γ is 82 cm⁻¹, moving the atoms mostly along c, with 58% of its kinetic energy on Bi, 28% on Zr and 13% on In; and the lowest mode of the waves that double the cell, at the zone-boundary point q = (0, 0, 1), is 62 cm⁻¹, moving the atoms mostly perpendicular to c, with 51% of its kinetic energy on Bi, 23% on Zr, 13% on Ni and 12% on In. A mode can be low because its atoms are heavy, so these shares needn't show which atom is held most loosely.", "A separate calculation of its harmonic spectrum, by frozen waves, found no imaginary mode at its own wavevectors."]}, "run_times": {"this_property": ["Drawing of randomly displaced supercells: 2 s on 4 vCPUs (AMD EPYC).", "r²SCAN single point, 112 runs: from 12 s (36 atoms, 12 k-points) to 48 s (60 atoms, 12 k-points) on 16 vCPUs (AMD EPYC), summing to 41 min.", "r²SCAN single point, 10 runs (36 atoms, 9 k-points): 30 to 46 s each on 4 vCPUs (AMD EPYC), summing to 6.8 min.", "r²SCAN DFPT permittivity and Born charges with their ground state (12 atoms, 144 k-points, further k-points of its own for the field's response): 41 s on 16 vCPUs (AMD EPYC).", "phono3py and FourPhonon, phonon Boltzmann transport with three-phonon scattering and randomly sampled four-phonon processes, after a fit of force constants to given forces (12 atoms, 810 three-phonon q-points): 4.4 min on 16 vCPUs (AMD EPYC).", "Together these used 13 vCPU-hours."]}}